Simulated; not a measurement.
{"formula": "Ba2Pd2Au", "space_group": "Immm", "property": "electric field gradients and quadrupole couplings", "method": {"name": "r²SCAN", "program": "our DFT code", "known_error": "These runs use's own PAW data, which differ from the ground state's."}, "notes": ["The gradients are for atoms at rest. Vzz is the tensor's principal value of largest size. A coupling is the size of eQVzz/h, for the isotope's tabulated quadrupole moment Q (Stone, IAEA, INDC(NDS)-0833, 2021).", "Spin–orbit coupling is left out, which can move the gradients at and beside Au. In our tests it moved some heavy elements' by next to nothing, and Bi's in Bi₂Se₃ by over half."], "caution": "Some of these results are doubtful; see the notes after them.", "structure": {"cell": {"a": 4.901, "b": 5.758, "c": 9.376}, "sites": [["Ba", "4i", 0, 0, 0.3037], ["Pd", "4g", 0, 0.2529, 0], ["Au", "2b", 0, 0.5, 0.5]], "relaxed_in": "r²SCAN", "starting_structure": "a calculated one from the Alexandria database"}, "values": {"sites": {"Ba": {"Vzz_1e21_V_per_m2": 7.25, "asymmetry": 0.74, "isotope": "137Ba", "quadrupole_coupling_size_MHz": 41.4, "highest_NQR_line_MHz": 22.5}, "Pd": {"Vzz_1e21_V_per_m2": 14.3, "asymmetry": 0.45, "isotope": "105Pd", "quadrupole_coupling_size_MHz": 229, "highest_NQR_line_MHz": 66.1}, "Au": {"Vzz_1e21_V_per_m2": -35.6, "asymmetry": 0.57, "Vzz_axis": "along a", "isotope": "197Au", "quadrupole_coupling_size_MHz": 470, "highest_NQR_line_MHz": 248}}}, "ground_state": {"method": "r²SCAN", "program": "our DFT code", "energy_above_hull_meV_per_atom": 37, "magnetic_order": "none"}, "notes_on_the_results": {"notes": ["By Löwdin's projections in our DFT code, Au's d orbitals hold 9.71 electrons, and dxy + dx²−y² − (dxz + dyz)/2 − dz² is 0.00, with z along the axis of Vzz. These counts move charge from anions to cations, so they compare only between sites with like neighbours, and to about 0.03 electron. A positive imbalance makes Vzz more positive, but uneven p orbitals, which aren't counted, often outweigh it.", "The gradient at Pd is what is left of large parts that cancel. In our repeats of gradients over 0.3 × 10²¹ V/m² that passed our other checks, our DFT code's and VASP's sizes differed by over a quarter at 3 of 36 sites of Pd.", "The gradient at Au is less sure than the known error says. Those of linear gold(I) were 11 to 38% too small, and those of square-planar gold(III) up to 1.9 mm/s off, most of all where the measured one is near zero.", "At Ba and Pd, a coarser mesh of k-points may change the gradient by up to a quarter, or by 0.04 × 10²¹ V/m² where it is small."]}, "run_times": {"this_property": ["Our DFT code, r²SCAN single point with electric field gradients (5 atoms, 3,456 k-points): 1.8 min on 4 vCPUs (Intel Xeon).", "Our DFT code, r²SCAN single point with electric field gradients on a coarser k-mesh as a check (5 atoms, 1,568 k-points): 24 s on 4 vCPUs (Intel Xeon).", "Our DFT code, r²SCAN single point (5 atoms, 720 k-points): 19 s on 4 vCPUs (AMD EPYC).", "Together these used 9.9 vCPU-minutes."]}}